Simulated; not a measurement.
{"formula": "Hg3S2I2", "space_group": "Imma", "property": "band gap under pressure", "method": {"name": "r²SCAN+rVV10, from cells of slightly less and more volume with the shape and atoms relaxed, at 0 K", "program": "dft", "known_error": "In our tests of r²SCAN on nine mostly stiff crystals without moments, the gap's dE/d ln V was on average 1.0 eV from the measured one and its dE/dP 7 meV per GPa, though a soft crystal's error per GPa can be many times that."}, "notes": ["The slopes leave out spin–orbit coupling, which can change them.", "The remaining notes are on the crystal's structure and ground state.", "The gap in r²SCAN+rVV10 is typically 20 to 30% too narrow, by our tests.", "With spin–orbit coupling a gap in r²SCAN+rVV10 is usually too narrow, so it needn't be nearer the real one than the gap without."], "caution": "Some of these results are doubtful; see the notes after them.", "structure": {"cell": {"a": 9.8, "b": 18.814, "c": 9.498}, "sites": [["Hg", "8g", 0.25, 0.1024, 0.25], ["Hg", "8h", 0, 0.1133, 0.5389], ["Hg", "8i", 0.2348, 0.25, 0.9959], ["S", "16j", 0.2451, 0.1221, 0.5039], ["I", "4e", 0, 0.25, 0.2375], ["I", "4e", 0, 0.25, 0.7569], ["I", "8h", 0, -0.0005, 0.2334]], "relaxed_in": "r²SCAN+rVV10", "starting_structure": "a calculated one from the Materials Project"}, "values": {"gap_slope_with_pressure_meV_per_GPa": 12.3, "gap_slope_with_log_volume_eV": -0.28, "least_direct_gap_slope_with_log_volume_eV": -0.17, "hydrostatic_bulk_modulus_GPa": 22.4}, "ground_state": {"method": "r²SCAN+rVV10", "program": "dft", "energy_above_hull_meV_per_atom": 0, "band_gap_eV": 1.85, "band_gap_with_spin_orbit_eV": 1.68, "magnetic_order": "none"}, "notes_on_the_results": {"notes": ["With 2% less and more volume (steps of 0.02 in ln V), and the shape and atoms relaxed, the pressure changes by +0.48 and −0.42 GPa, which is a bulk modulus of 22.4 GPa. Each 1% of volume changes a by 0.12%, b by 0.55% and c by 0.33%.", "The r²SCAN+rVV10 gap changes by +6 meV when squeezed and by −5 meV when stretched, so dE/d ln V is −0.28 eV and dE/dP is 12.3 meV per GPa.", "The least direct gap changes by +2 meV when squeezed and by −5 meV when stretched, so its dE/d ln V is −0.17 eV and its dE/dP is 7.4 meV per GPa. The two sides differ, so that slope is rough.", "A slope of under 1 eV in the volume is within the method's error, so even its sign is unsure.", "The remaining notes are on the crystal's structure and ground state.", "The ground state's band edges weren't searched for again with spin–orbit coupling, so its gap with that may be too wide."]}, "run_times": {"this_property": ["r²SCAN+rVV10 relaxation in a fixed cell, 8 runs (28 atoms, 48 k-points): from 22 s (3 steps) to 2.4 min (6 steps) on 16 vCPUs, summing to 8.1 min.", "r²SCAN+rVV10 single point with band energies, 3 runs (28 atoms, 16 k-points, bands at 36 k-points): 15 to 39 s each on 16 vCPUs, summing to 71 s.", "Together these used 2.5 vCPU-hours."]}}